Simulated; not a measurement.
{"formula": "BiTeCl", "space_group": "P6_3mc", "property": "Seebeck coefficient against doping and temperature", "of": {"carriers": "holes"}, "method": {"name": "Boltzmann equation at a constant relaxation time, on HSE06's bands with spin–orbit coupling, as our own script fitted them to its levels and r²SCAN's", "program": "The DFT code and BoltzTraP2 26.3.1", "known_error": "In our tests on 16 doped crystals with gaps under 1 eV in r²SCAN, it missed 66 measured coefficients by 20 μV/K in the median, and nine in ten by under 70. Our checks add no k-points between the lines that a note describes, so a value can occasionally be off by several times what they show, above all where many bands cross near an edge, as in a supercell."}, "notes": ["Each mass is that of one parabolic band with as many holes and the same conductivity or Seebeck coefficient. Those are of the holes alone, and count the undoped crystal's own among them.", "The values without an axis are for grains of all orientations side by side.", "While one sign of carrier conducts, the coefficient depends on how the relaxation time changes with energy, and not on its length. The second set of values has scattering in proportion to the density of states, which in doped crystals missed measurements by more, nearly always falling short, and sometimes had the wrong sign.", "Doping only moves the Fermi level in the static crystal's bands, which is crude at 10²¹ per cm³. Phonon drag and polarons are left out, and whether the crystal can be so doped or so heated isn't calculated.", "The remaining notes are on the crystal's structure and ground state.", "Without spin–orbit coupling, the gap in r²SCAN+rVV10 of a compound of Pb, Bi or Po can be far wider than the real one, as it is in PbTe and Bi₂Te₃.", "With spin–orbit coupling a gap in r²SCAN+rVV10 is usually too narrow, so it needn't be nearer the real one than the gap without."], "caution": "Some of these results are doubtful; see the notes after them.", "values": {"net_doping_per_cm3": [1e+18, 1e+19, 1e+20, 1e+21], "seebeck_coefficient_microvolt_per_K": {"300 K": [396, 201, 61, 34], "600 K": [485, 290, 130, 66], "900 K": [353, 362, 192, 96]}, "seebeck_coefficient_with_scattering_by_density_of_states_microvolt_per_K": {"300 K": [374, 176, 9, 9], "600 K": [433, 237, 52, 11], "900 K": [135, 279, 97, 14]}, "seebeck_coefficient_by_axis_microvolt_per_K": {"a": {"300 K": [394, 199, 60, 37], "600 K": [484, 290, 133, 75], "900 K": [303, 367, 201, 108]}, "c": {"300 K": [400, 205, 63, null], "600 K": [486, 291, 124, 27], "900 K": [500, 349, 168, 40]}}, "conductivity_over_relaxation_time_1e18_per_ohm_m_s": {"300 K": [0.057, 0.55, 4.0, 20], "600 K": [0.046, 0.44, 3.6, 20], "900 K": [0.047, 0.36, 3.1, 20]}, "conductivity_over_relaxation_time_by_axis_1e18_per_ohm_m_s": {"a": {"300 K": [0.061, 0.58, 4.2, 25], "600 K": [0.048, 0.47, 3.8, 25], "900 K": [0.052, 0.38, 3.4, 24]}, "c": {"300 K": [0.049, 0.48, 3.7, null], "600 K": [0.041, 0.4, 3.3, 11], "900 K": [0.035, 0.31, 2.6, 11]}}, "undoped_seebeck_coefficient_microvolt_per_K": {"600 K": -316, "900 K": -255}, "undoped_seebeck_coefficient_with_scattering_by_density_of_states_microvolt_per_K": {"600 K": -516, "900 K": -370}, "undoped_seebeck_coefficient_by_axis_microvolt_per_K": {"a": {"600 K": -412, "900 K": -323}, "c": {"600 K": 304, "900 K": 264}}, "undoped_conductivity_over_relaxation_time_1e18_per_ohm_m_s": {"600 K": 0.0018, "900 K": 0.038}, "undoped_conductivity_over_relaxation_time_by_axis_1e18_per_ohm_m_s": {"a": {"600 K": 0.0024, "900 K": 0.051}, "c": {"600 K": 0.00073, "900 K": 0.013}}, "undoped_carriers_of_each_sign_per_cm3": {"600 K": 1.2e+16, "900 K": 2.9e+17}, "fermi_level_below_the_valence_band_top_eV": {"300 K": [-0.07, 0.0, 0.13, 0.41], "600 K": [-0.18, -0.06, 0.11, 0.4], "900 K": [-0.32, -0.15, 0.06, 0.37]}, "conductivity_mass_in_electron_masses": {"300 K": [0.5, 0.51, 0.7, 1.4], "600 K": [0.62, 0.63, 0.79, 1.4], "900 K": [0.77, 0.79, 0.9, 1.4]}, "seebeck_mass_in_electron_masses": {"300 K": [0.47, 0.45, 0.45, 1.1], "600 K": [0.47, 0.47, 0.54, 1.1], "900 K": [0.56, 0.57, 0.64, 1.1]}, "highest_power_factor_over_relaxation_time_1e10_W_per_m_K2_s": {"300 K": null, "600 K": 8.8, "900 K": 18}, "doping_at_that_power_factor_per_cm3": {"300 K": null, "600 K": 1e+21, "900 K": 1e+21}, "seebeck_coefficient_at_that_power_factor_microvolt_per_K": {"300 K": null, "600 K": 66, "900 K": 96}, "with_a_coefficient_of_at_least_100_microvolt_per_K": {"highest_power_factor_over_relaxation_time_1e10_W_per_m_K2_s": {"300 K": 2.3, "600 K": 6.8, "900 K": 17}, "doping_at_that_power_factor_per_cm3": {"300 K": 2e+19, "600 K": 2e+20, "900 K": 8e+20}, "seebeck_coefficient_at_that_power_factor_microvolt_per_K": {"300 K": 167, "600 K": 101, "900 K": 101}}, "gap_of_these_bands_eV": 0.78}, "structure": {"cell": {"a": 4.257, "c": 12.628}, "sites": [["Bi", "2b", "1/3", "2/3", 0], ["Te", "2b", "1/3", "2/3", 0.3619], ["Cl", "2a", 0, 0, 0.1324]], "relaxed_in": "r²SCAN+rVV10", "starting_structure": "a calculated one from the Materials Project"}, "ground_state": {"method": "r²SCAN+rVV10", "program": "dft", "energy_above_hull_meV_per_atom": 0, "magnetic_order": "none"}, "notes_on_the_results": {"notes": ["The bands are r²SCAN's, corrected by a fit to HSE06's own levels at 42 k-points. Near the edges the fit misses a point that is left out of it by about 2 meV, on average.", "The bands have a gap of 0.78 eV, against a gap of 0.62 eV in r²SCAN with spin–orbit coupling. HSE06 was made self-consistent on a thin k-mesh, which can widen a narrow gap by about 0.05 eV.", "The sums count the calculated bands' states within 1.2 eV of the band edges, with BoltzTraP2's limit on the Fermi function's argument (fd._FD_XMAX) set to 60. For the second set, our script finds the mean squared velocity at each energy in bins of 0.005 meV, on up to eight randomly shifted k-meshes.", "BoltzTraP2 interpolated the bands from 188 k-points that symmetry leaves distinct, and misses further points near the edges by about 2 meV. The crystal's lattice planes lie up to 12.6 Å apart, so each k-point near a band edge was put on a line of 12 across the zone, at right angles to those planes. As a check, the sums were repeated with lines of half as many, and with a Fourier series that is smoother from one line to the next, each time with other random shifts. That changes the given tables of Seebeck coefficients and conductivities by 4% or less, with a coefficient's size taken as at least 86 μV/K and at most 500. Any that it changes by over 5%, or doesn't give, is null, as is an axis's coefficient wherever its conductivity is. So is any mass or power factor that rests on one, or itself changes by over 10%, or whose best doping isn't settled.", "The undoped crystal's own electrons and holes change the coefficient by 10 μV/K or more up to 10¹⁸ per cm³ at 900 K, and the second set's often at heavier doping and lower temperature too. Those values hang on the gap, and on giving electrons and holes the same relaxation time.", "The undoped values hang on the gap, and the coefficient above all on the assumption that electrons and holes have the same relaxation time. At 600 K they hold only for a perfect crystal, since a real one's defects can outnumber so few carriers. At 300 K so few carriers cross the gap that they aren't given.", "The highest power factor is sought among the dopings of 10¹⁷ to 10²¹ per cm³ that give the coefficient the carriers' own sign, and leave the Fermi level within 0.5 eV of the gap. At 600 and 900 K it is still rising at one of those limits. At 600 and 900 K its coefficient is under 100 μV/K in size, so the carriers' own conduction of heat would leave a poor thermoelectric."]}, "run_times": {"this_property": ["r²SCAN single point, 2 runs (6 atoms): 6 s (54 k-points) and 10 s (243 k-points) on 4 vCPUs (AMD EPYC).", "r²SCAN single point with band energies, 4 runs (6 atoms, 54 k-points): from 7 s (bands at 3 k-points) to 11 s (bands at 48 k-points) on 4 vCPUs (AMD EPYC), summing to 36 s.", "r²SCAN+SOC single point with band energies, 5 runs (6 atoms, 54 k-points): from 16 s (bands at 8 k-points) to 29 s (bands at 26 k-points) on 4 vCPUs (AMD EPYC), summing to 1.9 min.", "r²SCAN+SOC single point with band energies (6 atoms, 54 k-points, bands at 54 k-points): 15 s on 16 vCPUs (AMD EPYC).", "Gaussian-process model of a hybrid's correction to the bands, 3 runs: 1 to 2 s each on 4 vCPUs (AMD EPYC), summing to 4 s.", "HSE06+SOC single point with band energies, 2 runs (6 atoms, 32 k-points, light settings): 2.4 min (bands at 15 k-points) and 3.0 min (bands at 19 k-points) on 16 vCPUs (AMD EPYC).", "r²SCAN+SOC single point with band energies (6 atoms, 54 k-points, bands at 80 k-points): 18 s on 16 vCPUs (Intel Xeon).", "BoltzTraP2, band interpolation and Boltzmann transport, 3 runs (6 atoms, 12 bands): from 24 s to 36 s (both of those: 188 irreducible k-points) on 4 vCPUs (Intel Xeon), summing to 90 s.", "Together these used 1.9 vCPU-hours."]}}